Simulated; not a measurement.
{"formula": "ZnSe", "space_group": "P6_3mc", "property": "phonon-limited carrier mobility", "of": {"carriers": "electrons"}, "method": {"name": "Iterated Boltzmann equation with all phonons and electron–phonon matrix elements in PBEsol at the structure given, dipoles and quadrupoles included, on bands that our own script fitted to HSE06's, without spin–orbit coupling", "program": "ABINIT 10.8.3, and our DFT code for HSE06's bands", "known_error": "It leaves out defects, dopants and two-phonon scattering, and in our tests on ten mobilities it gave 0.7 to 3.2 times the measured value, and typically 1.7 times."}, "notes": ["The conductivity mass is the harmonic mean over three axes.", "Values without an axis are means over directions.", "The acoustic phonons' share is that of the resistivity's mean over directions, on the coarser mesh of wavevectors.", "The remaining notes are on the crystal's structure and ground state.", "The gap in r²SCAN is typically 20 to 30% too narrow, by our tests."], "caution": "Some of these results are doubtful; see the notes after them.", "values": {"drift_mobility_300K_cm2_per_V_s": 770, "drift_mobility_by_axis_300K_cm2_per_V_s": {"a": 740, "c": 840}, "weighted_mobility_300K_cm2_per_V_s": 39, "diffusion_coefficient_300K_cm2_per_s": 20, "momentum_relaxation_time_300K_fs": 63, "acoustic_branches_share_of_resistance_to_nearest_5_percent": 0, "conductivity_mass_300K_in_electron_masses": 0.14, "conductivity_mass_by_axis_300K_in_electron_masses": {"a": 0.15, "c": 0.13}, "density_of_states_mass_of_all_valleys_300K_in_electron_masses": 0.14, "effective_density_of_states_300K_1e19_per_cm3": 0.13, "modelled_seebeck_coefficient_at_1e18_per_cm3_300K_microvolt_per_K": -210, "modelled_highest_power_factor_300K_microwatt_per_cm_K2": 5.4, "electronic_permittivity": 6.1, "static_permittivity": 9.1, "highest_phonon_energy_meV": 31}, "structure": {"cell": {"a": 4, "c": 6.57}, "sites": [["Zn", "2b", "1/3", "2/3", 0], ["Se", "2b", "1/3", "2/3", 0.374]], "relaxed_in": "r²SCAN", "starting_structure": "a measured one from the Crystallography Open Database"}, "ground_state": {"method": "r²SCAN", "program": "our DFT code", "energy_above_hull_meV_per_atom": 0, "magnetic_order": "none"}, "notes_on_the_results": {"notes": ["The electrons lie in one valley at Γ.", "The permittivities are PBEsol's, with its gap widened by 1.25 eV, as much as HSE06 widens it between PBEsol's edges. 1/ε∞ − 1/ε₀, together with the polar phonons' energy, sets how strongly those of long wavelength scatter. At shorter wavelengths the scattering keeps more of PBEsol's own screening.", "The Seebeck coefficient and the power factor are from a model with these carriers alone, in which the conductivity is a power of the energy, fitted to the Boltzmann equation's solution. The power factor is the highest within the doping that the model covers, at about 2 × 10¹⁸ per cm³. The model leaves out scattering by dopants, screening by their carriers, and phonon drag. In our tests on 19 samples of seven crystals, within the doping that it covers, it gave 0.3 to 1.4 times the measured Seebeck coefficients, and typically 0.8 times. It gave 1.2 to 6 times four measured power factors.", "With PBEsol's own bands (conductivity mass 0.1 mₑ) and electronic permittivity (7.5), the mobility would be about 2.2 times as high. With a third as many wavevectors for the carriers, the mobility is 3% higher. That is for the mean. The coarser mesh gives 780 in the basal plane and 820 along c.", "PBEsol's direct gap at the edge is only 1.20 eV, so it mixes the valence and conduction states too much, which tends to make the mobility too high."]}, "run_times": {"this_property": ["ABINIT, PBEsol search for band valleys with its ground state (4 atoms): 85 s on 32 vCPUs (AMD EPYC).", "ABINIT, PBEsol DFPT electron–phonon coupling with its ground state and iterative Boltzmann mobilities (4 atoms, 48-point q-mesh, k-meshes up to 132×132×68 near the band edge): 28 min on 60 vCPUs (AMD EPYC)."]}}